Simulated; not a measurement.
{"formula": "BiSb3Se6", "space_group": "P2_1/m", "property": "point defect", "of": {"defect": "N on Se's site", "site": ["Se", "2e", 0.6128, 0.25, 0.4397]}, "method": {"name": "HSE06 supercell at one k-point, with the atoms held where r²SCAN+rVV10 left them after a search in PBEsol, and corrected for its size", "program": "VASP 6.6.1, with our DFT code for the band gap and the permittivities, and pydefect 0.10.1 for the correction"}, "notes": ["Charges from +1 to −1 were calculated, in a supercell of 60 atoms whose images lie 11.9 Å apart. There, at one mean-value k-point, away from Γ, VASP relaxed twelve defect structures with PBEsol, and then, with r²SCAN+rVV10, the best at each charge that the defect held. A relaxation stops, often at its first step in the second functional, once it is predicted to gain under 4 meV more in the first or 8 meV in the second, and that gain is counted. One that runs out of steps may have up to 50 meV left. The size correction (after Kumagai and Oba) uses a static permittivity of 31 to 135 by axis. Of three sites it is on the one that is lowest at a charge of −1, by 0.06 and 0.09 eV in PBEsol. Its other charges were started only there, and on another site its levels may differ. Of the six sites that Se has, only three were calculated.", "Only the nearest neighbours are listed, so longer bonds may be left out.", "A shallow level's depth isn't the hybrid's own, since the model takes its mass and permittivity from the study in r²SCAN.", "The remaining notes are on the crystal's structure and ground state.", "The ground state's band edges weren't searched for again with spin–orbit coupling, so its gap with that may be too wide. The ground state's two gaps alone don't show whether spin–orbit coupling has inverted the bands.", "Without spin–orbit coupling, the gap in r²SCAN+rVV10 of a compound of Pb, Bi or Po can be far wider than the real one, as it is in PbTe and Bi₂Te₃.", "With spin–orbit coupling a gap in r²SCAN+rVV10 is usually too narrow, unless the bands are inverted, so it needn't be nearer the real one than the gap without."], "caution": "Some of these results are doubtful; see the notes after them.", "values": {"host_band_gap_eV": 0.83, "stable_charges": [0, -1], "transition_levels": [{"charges": "0/-1", "above_valence_band_eV": 0.0, "below_conduction_band_eV": 0.83, "kind": "shallow acceptor"}]}, "structure": {"cell": {"a": 11.912, "b": 4.034, "c": 12.282, "beta": 105.68}, "sites": [["Bi", "2e", 0.1757, 0.25, 0.4963], ["Sb", "2e", 0.3521, 0.25, 0.9323], ["Sb", "2e", 0.5865, 0.25, 0.6448], ["Sb", "2e", 0.9426, 0.25, 0.1678], ["Se", "2e", 0.1313, 0.25, 0.9836], ["Se", "2e", 0.2521, 0.25, 0.2946], ["Se", "2e", 0.5859, 0.25, 0.9066], ["Se", "2e", 0.6128, 0.25, 0.4397], ["Se", "2e", 0.7589, 0.25, 0.2428], ["Se", "2e", 0.975, 0.25, 0.6204]], "relaxed_in": "r²SCAN+rVV10", "starting_structure": "a calculated one from the Alexandria database"}, "ground_state": {"method": "r²SCAN+rVV10", "program": "our DFT code", "energy_above_hull_meV_per_atom": 23, "magnetic_order": "none"}, "notes_on_the_results": {"notes": ["VASP then ran HSE06 on three of the defect's structures and on the perfect cell, with the atoms held. Those are the states that were stable in r²SCAN or might become so, and the hybrid hasn't tested any other charge. The valence-band top is the perfect cell's highest level, moved by r²SCAN's step from its k-point to the true top, and the gap of 0.8 eV is HSE06's by our DFT code. These values leave out spin–orbit coupling, which narrows the ground state's gap by 0.24 eV.", "As the Fermi level rises through the gap, the defect's charge goes from 0 to −1. (0/−1) is shallow: no deeper state of its hole was found, and a hydrogen-like model with a calculated band mass of 0.58 free-electron masses binds it by under 0.01 eV. No positive state was found to be stable in the gap (though the crossing (+1/−1) lies only 0.18 eV inside the valence band).", "Counting from the valence-band top, the study from r²SCAN+rVV10's energies, in the same gap, has (0/−1) shallow, under 0.01 eV from the valence-band top by a hydrogen-like model.", "At a charge of −1, it has 3 Sb at 2.07 to 2.17 Å, where Se had 3 Sb at 2.62 to 3.07 Å and 2 Bi at 3.16 Å (of which 2 Bi are now 3.84 to 3.96 Å away), and lies 0.8 Å off the site.", "In HSE06 some of the charge is in a band at a charge of 0, so that state is left out.", "These further numbers aren't settled. A state at a charge of 0 isn't counted, since some of the charge is in a band. If it is counted, then by HSE06's own states, at +1, 0 and −1, (0/−1) lies 0.14 eV inside the valence band. The energy of so spread a hole depends on the cell. At its one k-point, the perfect crystal's highest filled level lies 0.23 eV below the valence-band top, and the hole gains up to 0.08 eV by exchange with itself."], "on_the_method": {"known_error": "Only two deep acceptors' levels were checked, which were 0.06 and 0.13 eV deeper than measured."}}, "run_times": {"this_property": ["Our DFT code, r²SCAN single point, 2 runs (20 atoms): 9 s (18 k-points) and 41 s (72 k-points) on 4 vCPUs.", "Our DFT code, r²SCAN single point with band energies, 2 runs (20 atoms, 48 k-points): 61 s (bands at 26 k-points) and 90 s (bands at 101 k-points) on 4 vCPUs (Intel Xeon 6975P-C).", "Our DFT code, r²SCAN single point with band energies (20 atoms, 48 k-points, bands at 53 k-points): 3 s on one H100 GPU.", "Our DFT code, HSE06 single point with band energies (20 atoms, 36 k-points, bands at 7 k-points): 2.4 h on 32 vCPUs (Intel Xeon).", "Our DFT code, r²SCAN single point with band energies (20 atoms, 36 k-points, bands at 4 k-points): 65 s on 4 vCPUs (Intel Xeon).", "Our DFT code, r²SCAN DFPT Γ-point phonons, permittivity and Born charges with their ground state (20 atoms, 48 k-points, 144-point k-mesh for the density and further k-points of its own for the field's response): 6.9 min on 16 vCPUs (AMD EPYC).", "Our DFT code, r²SCAN DFPT Γ-point phonons with their ground state (20 atoms, 180 k-points): 5.4 min on 16 vCPUs (AMD EPYC).", "pydefect, finite-size charge corrections, 13 runs: 1 to 3 s each on 4 vCPUs, summing to 23 s.", "Its runs, timed or not, include those on the perfect crystal, and the semilocal search for the defect's structures."]}}